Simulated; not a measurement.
{"formula": "Ba4Lu6O13", "space_group": "Iba2", "property": "orbital make-up of the electronic states", "method": {"name": "r²SCAN, with Löwdin's projections of the states", "program": "our DFT code", "known_error": "In our tests on 61 crystals, our DFT code and VASP agreed within 0.05 eV on a centre and 1 point on a share nine times in ten, but another choice of orbitals often changes a share by 10 to 60% of itself, and typically moves a centre by 0.1 eV, or by 0.3 for an early metal's d and 0.7 for a metal's p."}, "notes": ["Our DFT code projects the states on free atoms' orbitals, made orthogonal by Löwdin's method, and our own script averages over energy, so counts and shares are approximate.", "A shell's centre is the mean energy of the middle 80% of its filled states, over all its element's atoms, and its marks are the means around their 10% and 90% points. Its count includes its share of the bonds, so a formally empty shell has one too.", "What a shell has below the lowest energy that is counted, as in the 2s bands of N, O and F, is left out, so its count can be short.", "Energies are from the valence-band top, and states are counted down to −12 eV, or −17 for Ba 5p. A shell may have gaps between its marks, so its centre is a mean and needn't be a level. Weight in a distant band can pull a mark far out, and the centre too.", "The shares of the highest filled and the lowest empty state are means over any states that are degenerate with them. Those within 0.3 eV can differ, since a flatter band nearby can outweigh that state.", "The empty d shell of Ba is projected on for the shares, and not for the counts.", "The d shells of Ba and Lu are wide enough to take in part of the neighbours' states, so their weight in the filled states can be too high.", "r²SCAN puts Lu's filled 4f levels too high, so their centre is too shallow, and their share of the highest filled states can be too high.", "These states are calculated without spin–orbit coupling, which would split Ba 5p and Lu 4f.", "The remaining notes are on the crystal's structure and ground state.", "The gap in r²SCAN is typically 20 to 30% too narrow, by our tests."], "caution": "Some of these results are doubtful; see the notes after them.", "values": {"filled_shells": {"Ba 5p": {"electrons_per_atom": 5.9, "centre_eV": -11.67, "lower_mark_eV": -12.1, "upper_mark_eV": -10.7}, "Lu 5d": {"electrons_per_atom": 1.3, "centre_eV": -3.15, "lower_mark_eV": -4.8, "upper_mark_eV": -1.9}, "Lu 4f": {"electrons_per_atom": 14.0, "centre_eV": -2.65, "lower_mark_eV": -3.4, "upper_mark_eV": -1.4}, "O 2p": {"electrons_per_atom": 5.1, "centre_eV": -2.58, "lower_mark_eV": -4.1, "upper_mark_eV": -1.2}}, "shares_within_0.3_eV_of_the_valence_band_top_percent": {"O 2p": 64, "Lu 4f": 32, "Lu 5d": 1, "the rest": 3}, "shares_within_0.3_eV_of_the_conduction_band_bottom_percent": {"Lu 5d": 10, "Ba 5d": 7, "O 2p": 6, "Lu 4f": 1, "the rest": 76}, "shares_of_the_highest_filled_state_percent": {"O 2p": 68, "Lu 4f": 29, "the rest": 2}, "shares_of_the_lowest_empty_state_percent": {"Lu 5d": 9, "Ba 5d": 6, "O 2p": 3, "Lu 4f": 1, "the rest": 81}}, "structure": {"cell": {"a": 12.184, "b": 20.907, "c": 5.982}, "sites": [["Ba", "8c", 0.1202, 0.3337, 0], ["Ba", "8c", 0.1423, 0.1584, 0.0056], ["Lu", "8c", 0.1036, 0.4502, 0.5117], ["Lu", "8c", 0.1233, 0.2419, 0.5012], ["Lu", "8c", 0.129, 0.0351, 0.5758], ["O", "4a", 0, 0, 0.3146], ["O", "8c", 0.0037, 0.2351, 0.7591], ["O", "8c", 0.0671, 0.4507, 0.8644], ["O", "8c", 0.1162, 0.3512, 0.4814], ["O", "8c", 0.1442, 0.1307, 0.5038], ["O", "8c", 0.2267, 0.0315, 0.8869], ["O", "8c", 0.2495, 0.2534, 0.7513]], "relaxed_in": "r²SCAN", "starting_structure": "a calculated one from the Materials Project"}, "ground_state": {"method": "r²SCAN", "program": "our DFT code", "energy_above_hull_meV_per_atom": 64, "magnetic_order": "none"}, "notes_on_the_results": {"notes": ["The highest energy at which Ba 5p holds most of the states is −11.24 eV, and the next band begins 6.15 eV above that.", "The rest of the states lies in shells that aren't named, such as most elements' outer s, or in no orbital, as between the atoms. At the conduction-band bottom it is so large that the named shells are a poor description. Most metals' empty p shells aren't projected on, so their neighbours' counts and shares take in part of that weight.", "The remaining notes are on the crystal's structure and ground state.", "The crystal's relaxation began in space group P1 with 46 atoms in the primitive cell, and ended within 0.03 Å of the higher symmetry of space group Iba2."]}, "run_times": {"this_property": ["Our DFT code, r²SCAN single point with density of states, 2 runs (46 atoms, 45 k-points, 360-point k-mesh for the density of states): 21 to 24 min each on 16 vCPUs (AMD EPYC).", "Of these, the runs added for the analysis of the shells (methods run: r²SCAN) used 5.7 vCPU-hours.", "Of these, the runs added for the analysis of the band edges (methods run: r²SCAN) used 6.5 vCPU-hours.", "A calculation may also rest on runs that weren't added for it."]}}